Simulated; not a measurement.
{"formula": "Ti4Rh3Pt2", "space_group": "C2/m", "property": "orbital make-up of the electronic states", "method": {"name": "r²SCAN, with Löwdin's projections of the states", "program": "our DFT code", "known_error": "In our tests on 61 crystals, our DFT code and VASP agreed within 0.05 eV on a centre and 1 point on a share nine times in ten, but another choice of orbitals often changes a share by 10 to 60% of itself, and typically moves a centre by 0.1 eV, or by 0.3 for an early metal's d and 0.7 for a metal's p."}, "notes": ["Our DFT code projects the states on free atoms' orbitals, made orthogonal by Löwdin's method, and our own script averages over energy, so counts and shares are approximate.", "A shell's centre is the mean energy of the middle 80% of its filled states, over all its element's atoms, and its marks are the means around their 10% and 90% points. Its count includes its share of the bonds, so a formally empty shell has one too.", "Energies are from the Fermi level, and states are counted down to −12 eV, or −17 for Ti 3d. A shell may have gaps between its marks, so its centre is a mean and needn't be a level. Weight in a distant band can pull a mark far out, and the centre too.", "Densities of states are of both spins, and are converged to about 5%, except beside narrow peaks and in dips. Those at the Fermi level are averaged over about 0.1 eV, so beside a steep edge they take in its tail.", "The rest of the states lies in shells that aren't named, such as most elements' outer s, or in no orbital, as between the atoms. Most metals' empty p shells aren't projected on, so their neighbours' counts and shares take in part of that weight.", "These states are calculated without spin–orbit coupling, which would split Pt 5d."], "structure": {"cell": {"a": 8.345, "b": 4.033, "c": 8.207, "beta": 100.9}, "sites": [["Ti", "4i", 0.0293, 0, 0.3458], ["Ti", "4i", 0.3448, 0, 0.1207], ["Rh", "2a", 0, 0, 0], ["Rh", "4i", 0.3406, 0, 0.4221], ["Pt", "4i", 0.3253, 0, 0.791]], "relaxed_in": "r²SCAN", "starting_structure": "a calculated one from the Alexandria database"}, "values": {"filled_shells": {"Ti 3d": {"electrons_per_atom": 2.8, "centre_eV": -2.52, "lower_mark_eV": -5.2, "upper_mark_eV": -0.3}, "Rh 4d": {"electrons_per_atom": 8.3, "centre_eV": -2.94, "lower_mark_eV": -5.0, "upper_mark_eV": -1.3}, "Pt 5d": {"electrons_per_atom": 8.9, "centre_eV": -4.28, "lower_mark_eV": -5.4, "upper_mark_eV": -2.0}}, "states_at_the_fermi_level_per_eV_per_atom": 0.59, "mean_states_per_eV_per_atom_in_ranges_from_the_fermi_level": {"−1.5 to 0 eV": 0.68, "−0.3 to 0 eV": 0.68, "0 to 0.3 eV": 0.82, "0 to 1.5 eV": 1.13}, "shares_at_the_fermi_level_percent": {"Ti 3d": 58, "Rh 4d": 13, "Pt 5d": 8, "the rest": 20}, "states_at_the_fermi_level_per_eV_per_atom_of_its_element": {"Ti 3d": 0.77, "Rh 4d": 0.24, "Pt 5d": 0.22}}, "ground_state": {"method": "r²SCAN", "program": "our DFT code", "energy_above_hull_meV_per_atom": 85, "magnetic_order": "none"}, "notes_on_the_results": {"notes": ["Within 1.5 eV of the Fermi level the density of states, per eV and atom and averaged over about 0.1 eV, is highest (1.45) at +0.40 eV. Within 1.5 eV of the Fermi level it is lowest (0.55) at −0.45 eV."]}, "run_times": {"this_property": ["Our DFT code, r²SCAN single point with density of states (9 atoms, 500 k-points, 2,592-point k-mesh for the density of states): 31 s on 16 vCPUs (AMD EPYC)."]}}